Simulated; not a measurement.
{"formula": "Sr3MoO6", "space_group": "R-3", "property": "surface energy and band edges", "of": {"face": "(2 1 -3 4)", "termination": "Sr, with SrO6 at 0.21 Å, Sr at 0.39 Å and 2 Mo at 0.51 Å beneath it as cut"}, "method": {"name": "r²SCAN on a slab, with HSE06 for the band edges that are marked so", "program": "dft", "known_error": "In our tests on ten faces, ionisation energies were on average 0.4 eV off in HSE06 and 0.8 in r²SCAN, and up to 1.1 and 1.7 too low (MgO), and seven faces' affinities 0.3 and 0.4 eV off on average, and up to 0.9 and 1.2; the surface energy is untested."}, "notes": ["The band edges are the crystal's own, and leave out the face's states in the gap.", "The cut breaks 10.7 Sr–O (2.46 to 2.58 Å) and 2.7 Mo–O (1.93 to 1.94 Å) bonds per nm², for the two new faces together.", "The slab is bare and stoichiometric. A learned potential (PET-OMat) chose its cut and starting positions, from which r²SCAN relaxed it, with its middle held. A reconstruction may have been missed.", "The remaining notes are on the crystal's structure and ground state.", "The gap in r²SCAN is typically 20 to 30% too narrow, by our tests."], "values": {"surface_energy_J_per_m2": 0.78, "ionisation_energy_eV": 5.0, "electron_affinity_eV": 2.1, "ionisation_energy_hse06_eV": 5.72, "electron_affinity_hse06_eV": 1.8, "gap_at_face_eV": 1.96, "filled_surface_states_above_valence_top_eV": 0.94, "tensile_surface_stress_averaged_over_directions_N_per_m": 0.0, "outer_atoms_move_out_from_slab_middle_A": {"Sr": -0.23}}, "structure": {"cell": {"a": 9.817, "c": 11.451}, "sites": [["Sr", "18f", 0.0411, 0.2698, 0.2052], ["Mo", "3a", 0, 0, 0], ["Mo", "3b", 0, 0, 0.5], ["O", "18f", 0.0259, 0.1709, 0.9014], ["O", "18f", 0.0255, 0.1763, 0.4069]], "relaxed_in": "r²SCAN", "starting_structure": "a calculated one from the Alexandria database", "slab": {"atoms": 160, "thickness_A": 17.1, "surface_cell": {"a": 6.83, "b": 21.82, "gamma": 88.9}}}, "ground_state": {"method": "r²SCAN", "program": "dft", "energy_above_hull_meV_per_atom": 27, "magnetic_order": "none"}, "notes_on_the_results": {"notes": ["The remaining notes are on the crystal's structure and ground state.", "The crystal lies 27 meV per atom above another structure of this formula, one built by analogy with a form of Sr₃WO₆, in space group P1."]}, "run_times": {"this_property": ["The learned potential PET-OMat, first guess at the structure, which DFT may not use (20 atoms): 10 s on 4 vCPUs (AMD EPYC).", "The learned potential PET-OMat, screening and relaxations of candidate slabs, 4 runs (at most 128 atoms): from 2.2 min (1 face) to 10 min (14 faces) on 16 vCPUs (AMD EPYC), summing to 19 min.", "r²SCAN relaxation in a fixed cell, 6 runs (cell with vacuum): from 46 s (60 atoms, 6 k-points, 7 steps) to 2.4 min (160 atoms, 3 k-points, 8 steps) on 16 vCPUs, summing to 7.9 min.", "r²SCAN single point, 17 runs: from 14 s (40 atoms, 24 k-points) to 17 min (120 atoms, 32 k-points, cell with vacuum) on 16 vCPUs, summing to 40 min.", "r²SCAN single point, 4 runs (20 atoms): from 12 s (36 k-points) to 48 s (54 k-points) on 4 vCPUs (Intel Xeon), summing to 86 s.", "r²SCAN single point with band energies, 3 runs (cell with vacuum): from 3.1 min (100 atoms, 9 k-points, bands at 17 k-points) to 3.6 min (160 atoms, 3 k-points, bands at 11 k-points) on 16 vCPUs (Intel Xeon), summing to 10 min.", "r²SCAN single point with band energies, 2 runs (20 atoms, bands at 1 k-point): 8 s (3×3×3 k-mesh) and 25 s (32 k-points) on 4 vCPUs (Intel Xeon).", "HSE06 single point with band energies (20 atoms, 32 k-points, bands at 1 k-point): 23 s on 16 vCPUs (AMD EPYC).", "HSE06 single point, 3 runs (cell with vacuum): from 1.8 min (60 atoms, 4 k-points) to 5.0 min (100 atoms, 2 k-points) on 16 vCPUs (Intel Xeon), summing to 8.6 min.", "Together these used 23 vCPU-hours.", "These runs were for 5 cuts of its faces together."]}}